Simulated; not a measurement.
{"property": "binding energies and charge levels of a defect pair", "host": "β-Ga₂O₃", "formula": "Ga2O3", "space_group": "C2/m", "defect": "C on a site of O next to F on a site of O", "symbol": "C_O–F_O", "method": "The defects' values and the gaps are calculated by DFT, and not measured. The main ones are the hybrid HSE06's, with PBE0's and r²SCAN's beside them where those were obtained. The program is the DFT code, a plane-wave PAW code, at 420 eV, with one mean-value k-point in each supercell. In every functional the cell is held at r²SCAN's lattice, and the host's sites and the distances between them are r²SCAN's. At each charge r²SCAN relaxed many starts in the small cell (sites, bonds made or broken, spins and random moves), and the best of those in the main cell. HSE06 then relaxed the best few at the charges that might be stable, with further starts where a carrier might settle on one atom. PBE0, whose gap is wider, relaxed HSE06's lowest states again. Charged cells have Kumagai and Oba's correction (Phys. Rev. B 89, 195205), by our own code, with the static permittivity. Band edges are the perfect crystal's in the same functional, a hybrid's from a coarse mesh plus r²SCAN's change to a fine one, and they aren't shifted to the measured gap. As a check of the size, r²SCAN's lowest structures were relaxed again in the large cell. There is no spin–orbit coupling, dispersion term or vibrational energy. Each run's spin is collinear and fixed. Open shells with no net spin were tried only on dangling bonds in a covalent crystal, or where some moments had turned over by themselves. Holes on separate anions were mostly tried only with parallel spins, so their net spin is undecided.", "known_error": "Against 60 measured levels of pairs, most of them in Si and none a deep one in an oxide, this method's HSE06 missed by 0.09 eV on average and by at most 0.42, so close levels or spins may be in the wrong order, and 14 of the 60 came out metastable or at or beyond a band's edge. Against 18 measured binding energies HSE06 missed by 0.21 eV on average and by at most 0.74, nearly always binding too strongly. Other functionals' values weren't checked against measurements. Levels in wide-gap oxides and nitrides are probably less sure, since they move with the share of exact exchange. The large cell moved about 95% of r²SCAN's levels and bindings by 0.09 eV or less, though it tends to move a layered host's further. Searching 61 defects again, with three times the random moves, found a lower state in HSE06 for 5 of them, by 0.2 to 0.5 eV, and at 7 of 183 stable charges.", "definitions": "The two parts are nearest neighbours of their kinds of site, and an interstitial lies beside its partner or on an atom beside it. A binding energy is the separate parts' energy less the pair's, so it's positive where they attract. At a fixed charge the parts share it in the cheapest way that their counted states allow, which may leave a hole (h⁺) or an electron (e⁻) to the crystal. At a given Fermi level each has its own stable charge, and electrons come and go at that level. A neutral defect is the lowest of its neutral state and its charged ones with their carriers given to the crystal, at the band's edge or self-trapped. Each charge has the lowest sites, shape and spin that were found for it, so a level may join states on unlike sites. Levels are thermodynamic. Stable charges, structures and unlabelled values are HSE06's. A level at or just beyond an edge is of a localised state, and may lie inside the real gap, above all where HSE06's is too narrow. Another functional's values are for the same charges, from its own valence band, and may lie outside its own gap. They're left out where no such state was obtained in it, or its lowest isn't counted. A state isn't counted if a carrier has over 30% of its weight spread on the far half of the atoms, so shallow, hydrogen-like levels are missing, and such a donor or acceptor shows as charged across the gap. Nor is one in which the host breaks down at an extreme charge, by joining its anions with more holes than the parts bring or by further atoms leaving their sites, though most that have a milder charge's shape do count, as do most pairs with v_O at +2. Such states weren't searched in full. A state's energy is its cell's less the perfect cell's, with its electrons exchanged at the valence band's top and no reservoir for its atoms. Its nearest atoms are in Å from its middle. An atom's moment is the spin in its share of the cell, which can be a neighbour's dangling bond's. A small v is a vacancy.", "notes_with_values_in_HSE06_unless_they_name_another_method": ["Some of these results are doubtful; see the notes after them."], "band_gap_eV": {"HSE06": 4.18, "PBE0": 4.9, "r2SCAN": 3.03}, "binding_energies": {"at_fixed_charge": [{"reaction": "C_O(+5) + F_O(+1) → C_O–F_O(+6)", "binding_eV": {"HSE06": -1.24, "PBE0": -1.24, "r2SCAN": -1.23, "r2SCAN_in_the_large_cell": -1.24}}, {"reaction": "C_O(+4) + F_O(+1) → C_O–F_O(+5)", "binding_eV": {"HSE06": -1.19, "PBE0": -1.19, "r2SCAN": -1.14, "r2SCAN_in_the_large_cell": -1.21}}, {"reaction": "C_O(+2) + F_O(+1) → C_O–F_O(+3)", "binding_eV": {"HSE06": -0.31, "PBE0": -0.3, "r2SCAN": -0.33, "r2SCAN_in_the_large_cell": -0.32}}, {"reaction": "C_O(0) + F_O(+1) → C_O–F_O(+1)", "binding_eV": {"HSE06": 0.12, "PBE0": 0.12, "r2SCAN": 0.12, "r2SCAN_in_the_large_cell": 0.13}}, {"reaction": "C_O(-2) + F_O(+1) → C_O–F_O(-1)", "binding_eV": {"HSE06": 1.5, "PBE0": 1.5, "r2SCAN": 1.47, "r2SCAN_in_the_large_cell": 1.47}}], "by_fermi_level_in_HSE06": [{"fermi_level": "the host's own trapped hole's", "reaction": "C_O(+5) + F_O(+1) → C_O–F_O(+6)", "binding_eV": {"HSE06": -1.24}}, {"fermi_level": "mid-gap", "reaction": "C_O(+4) + F_O(+1) + 4 e⁻ → C_O–F_O(+1)", "binding_eV": {"HSE06": -0.71}}, {"fermi_level": "the conduction band's bottom", "reaction": "C_O(-2) + F_O(+1) → C_O–F_O(-1)", "binding_eV": {"HSE06": 1.5}}], "between_neutral_defects_in_HSE06": {"binding_eV": {"HSE06": 1.09}, "with_their_carriers_in_the_crystal": ["F_O(+1)"]}, "further_apart_in_r2SCAN": {"charge": -1, "about": "Some pairings beyond nearest neighbours, on the nearest pair's kinds of site, each relaxed once at its spin, with no search. A negative energy means that it's bound more strongly.", "pairings": [{"sites_apart_Å": 4.01, "energy_above_the_nearest_pair_eV": {"r2SCAN": 0.66}}, {"sites_apart_Å": 4.41, "energy_above_the_nearest_pair_eV": {"r2SCAN": 0.87}}, {"sites_apart_Å": 4.41, "energy_above_the_nearest_pair_eV": {"r2SCAN": 0.88}}]}}, "stable_charges_in_HSE06": [6, 5, 3, 1, -1], "charge_transition_levels": [{"transition": "(+6/+5)", "above_valence_band_eV": {"HSE06": 0.47, "PBE0": 0.85, "r2SCAN": -0.41, "r2SCAN_in_the_large_cell": -0.38}, "below_conduction_band_in_HSE06_eV": 3.71}, {"transition": "(+5/+3)", "above_valence_band_eV": {"HSE06": 1.88, "PBE0": 2.26, "r2SCAN": 0.91, "r2SCAN_in_the_large_cell": 0.87}, "below_conduction_band_in_HSE06_eV": 2.3}, {"transition": "(+3/+1)", "above_valence_band_eV": {"HSE06": 2.06, "PBE0": 2.45, "r2SCAN": 1.15, "r2SCAN_in_the_large_cell": 1.15}, "below_conduction_band_in_HSE06_eV": 2.12}, {"transition": "(+1/-1)", "above_valence_band_eV": {"HSE06": 3.14, "PBE0": 3.52, "r2SCAN": 2.24, "r2SCAN_in_the_large_cell": 2.26}, "below_conduction_band_in_HSE06_eV": 1.05}], "levels_of_metastable_charges_between": [{"transition": "(+5/+4)", "above_valence_band_eV": {"HSE06": 1.97, "r2SCAN": 0.97}, "below_conduction_band_in_HSE06_eV": 2.21}, {"transition": "(+4/+3)", "above_valence_band_eV": {"HSE06": 1.79, "r2SCAN": 0.84}, "below_conduction_band_in_HSE06_eV": 2.4}, {"transition": "(+3/+2)", "above_valence_band_eV": {"HSE06": 2.46, "r2SCAN": 1.49}, "below_conduction_band_in_HSE06_eV": 1.73}, {"transition": "(+2/+1)", "above_valence_band_eV": {"HSE06": 1.66, "r2SCAN": 0.81}, "below_conduction_band_in_HSE06_eV": 2.52}, {"transition": "(+1/0)", "above_valence_band_eV": {"HSE06": 3.21, "r2SCAN": 2.13}, "below_conduction_band_in_HSE06_eV": 0.97}, {"transition": "(0/-1)", "above_valence_band_eV": {"HSE06": 3.06, "r2SCAN": 2.35}, "below_conduction_band_in_HSE06_eV": 1.12}], "parts_alone": {"C_O": {"stable_charges_in_HSE06": [5, 4, 0, -1, -2], "charge_transition_levels": [{"transition": "(+5/+4)", "above_valence_band_eV": {"HSE06": 0.52, "PBE0": 0.91, "r2SCAN": -0.32, "r2SCAN_in_the_large_cell": -0.35}, "below_conduction_band_in_HSE06_eV": 3.66}, {"transition": "(+4/0)", "above_valence_band_eV": {"HSE06": 2.3, "PBE0": 2.68, "r2SCAN": 1.34, "r2SCAN_in_the_large_cell": 1.34}, "below_conduction_band_in_HSE06_eV": 1.89}, {"transition": "(0/-1)", "above_valence_band_eV": {"HSE06": 3.69, "PBE0": 4.07, "r2SCAN": 2.6, "r2SCAN_in_the_large_cell": 2.63}, "below_conduction_band_in_HSE06_eV": 0.49}, {"transition": "(-1/-2)", "above_valence_band_eV": {"HSE06": 3.96, "PBE0": 4.36, "r2SCAN": 3.24, "r2SCAN_in_the_large_cell": 3.24}, "below_conduction_band_in_HSE06_eV": 0.22}], "levels_of_metastable_charges_between": [{"transition": "(+4/+3)", "above_valence_band_eV": {"HSE06": 2.46, "PBE0": 2.84, "r2SCAN": 1.39, "r2SCAN_in_the_large_cell": 1.42}, "below_conduction_band_in_HSE06_eV": 1.73}, {"transition": "(+3/+2)", "above_valence_band_eV": {"HSE06": 2.19, "PBE0": 2.58, "r2SCAN": 1.23, "r2SCAN_in_the_large_cell": 1.21}, "below_conduction_band_in_HSE06_eV": 1.99}, {"transition": "(+2/+1)", "above_valence_band_eV": {"HSE06": 2.64, "PBE0": 3.03, "r2SCAN": 1.64, "r2SCAN_in_the_large_cell": 1.64}, "below_conduction_band_in_HSE06_eV": 1.54}, {"transition": "(+1/0)", "above_valence_band_eV": {"HSE06": 1.9, "PBE0": 2.29, "r2SCAN": 1.11, "r2SCAN_in_the_large_cell": 1.1}, "below_conduction_band_in_HSE06_eV": 2.28}]}, "F_O": {"stable_charges_in_HSE06": [1], "charge_transition_levels": []}}, "states": [{"method": "HSE06", "charge": 6, "stable_for_fermi_levels_eV": [0.0, 0.47], "net_spin_μB": 1, "structure": "One F lies on a 3-fold site of O, with 3 Ga at 1.92 to 2.21 Å. One C lies between the sites, with 3 O at 1.28 Å. A 3-fold site of O is empty, 2.94 Å from the F and 5.53 Å from the C. Those two atoms are 3.32 Å apart. Of the host's other atoms, these have drawn apart: Ga–O from 1.94 to 2.80 Å and O–Ga from 1.94 to 2.90 Å. Its largest moments, in μB, are 0.42 on Ga and 0.18 on Ga.", "energy_eV": {"HSE06": 67.81}, "of_which_Kumagai_Oba_correction_eV": 4.728, "nearest_atoms": ["F -0.02 -0.47 -0.87", "C -1.44 2.48 -0.27", "O -2.06 1.37 -0.06", "O -0.22 2.48 -0.66", "O -2.06 3.58 -0.04", "Ga 0.44 -0.63 0.99", "Ga 0.29 -3.56 0.79", "Ga 0.46 1.00 -2.38", "Ga 3.62 -2.00 1.51", "Ga 0.37 -2.13 -2.27", "O -0.95 2.53 2.20", "O 0.89 -1.99 3.66", "Ga 0.65 2.48 1.26", "Ga -2.94 2.55 1.87", "Ga -2.97 0.99 -1.81", "Ga -2.94 4.07 -1.79", "O 0.55 -0.54 -3.50"], "next_state_found": {"method": "HSE06", "higher_by_eV": {"HSE06": 0.33}, "net_spin_μB": 1, "structure": "One O lies between the sites, with 1 C at 1.29 Å, 1 Ga at 1.93 Å and 2 O at 2.20 Å. One C lies between the sites, with 3 O at 1.27 to 1.29 Å. One F lies on a 3-fold site of O, with 3 Ga at 1.92 to 2.14 Å. A 3-fold site of O is empty, 1.20 Å from the O, 2.19 Å from the C and 5.29 Å from the F. A 4-fold site of O is empty, 1.82 Å from the O, 2.35 Å from the C and 4.36 Å from the F. The two empty sites are 2.84 Å apart. Of the host's other atoms, these have drawn together: Ga–Ga from 3.61 to 2.80 Å and Ga–Ga from 3.61 to 2.90 Å. Of the host's other atoms, these have drawn apart: Ga–O from 1.83 to 2.76 Å, Ga–O from 1.94 to 2.74 Å and O–Ga from 1.94 to 2.55 Å. Its largest moments, in μB, are 0.44 on Ga."}}, {"method": "HSE06", "charge": 5, "stable_for_fermi_levels_eV": [0.47, 1.88], "net_spin_μB": 0, "structure": "One F lies on a 3-fold site of O, with 3 Ga at 2.05 to 2.17 Å and 1 O at 2.64 Å. One C lies between the sites, with 3 O at 1.28 Å. A 3-fold site of O is empty, 2.98 Å from the F and 5.53 Å from the C. Those two atoms are 3.31 Å apart. Of the host's other atoms, these have drawn together: Ga–Ga from 3.04 to 2.49 Å. Of the host's other atoms, these have drawn apart: Ga–O from 1.94 to 2.79 Å and O–Ga from 1.94 to 2.90 Å.", "energy_eV": {"HSE06": 68.284}, "of_which_Kumagai_Oba_correction_eV": 3.408, "nearest_atoms": ["F -0.01 -0.45 -0.91", "C -1.45 2.46 -0.25", "O -2.08 1.37 -0.05", "O -0.23 2.46 -0.65", "O -2.06 3.57 -0.03", "Ga 0.54 -0.82 1.06", "Ga 0.44 -3.30 0.85", "Ga 0.44 0.97 -2.32", "Ga 3.58 -2.00 1.53", "Ga 0.36 -2.14 -2.21", "O -0.95 2.52 2.21", "Ga 0.65 2.41 1.27", "Ga -2.94 2.54 1.89", "Ga -2.98 0.98 -1.79", "O 0.54 -0.54 -3.49", "O 0.87 -2.00 3.76", "Ga -2.95 4.06 -1.77"], "next_state_found": {"method": "HSE06", "higher_by_eV": {"HSE06": 0.14}, "net_spin_μB": 0, "structure": "One C lies between the sites, with 2 O at 1.28 Å and 1 Ga at 2.06 Å. One F lies on a 3-fold site of O, with 3 Ga at 1.92 to 2.22 Å. A 3-fold site of O is empty, 1.71 Å from the C and 3.03 Å from the F. Those two atoms are 3.21 Å apart. Of the host's other atoms, these have drawn apart: Ga–O from 1.94 to 2.77 Å and O–Ga from 1.94 to 3.04 Å."}}, {"method": "HSE06", "charge": 4, "stable_for_fermi_levels_eV": null, "net_spin_μB": 1, "structure": "One C lies between the sites, with 2 O at 1.37 to 1.39 Å and 1 Ga at 2.00 Å. One F lies on a 3-fold site of O, with 3 Ga at 1.92 to 2.21 Å. A 3-fold site of O is empty, 1.52 Å from the C and 3.02 Å from the F. Those two atoms are 3.14 Å apart. Of the host's other atoms, these have drawn apart: O–Ga from 1.94 to 2.65 Å and Ga–O from 1.94 to 2.99 Å. Its largest moments, in μB, are 0.64 on C and 0.10 on O.", "energy_eV": {"HSE06": 70.258}, "of_which_Kumagai_Oba_correction_eV": 2.146}, {"method": "HSE06", "charge": 3, "stable_for_fermi_levels_eV": [1.88, 2.06], "net_spin_μB": 0, "structure": "One O lies between the sites, with 1 C at 1.26 Å and 2 Ga at 2.00 to 2.55 Å. One C lies 0.97 Å from a 3-fold site of O, with 1 O at 1.26 Å and 2 Ga at 2.00 to 2.07 Å. One F lies on a 3-fold site of O, with 3 Ga at 1.91 to 2.40 Å. A 3-fold site of O is empty, 1.04 Å from the O, 2.22 Å from the C and 3.13 Å from the F.", "energy_eV": {"HSE06": 72.046}, "of_which_Kumagai_Oba_correction_eV": 1.282, "nearest_atoms": ["O 0.56 0.58 -0.01", "C -0.63 0.90 0.26", "F -1.16 -1.60 0.40", "Ga -1.73 -1.46 -1.42", "Ga 1.79 0.14 1.51", "Ga -1.62 1.60 -1.33", "Ga -1.56 0.18 1.96", "Ga -1.55 -3.04 1.85", "Ga 1.62 1.79 -1.99", "Ga 1.67 -1.58 -2.03", "O 1.78 0.10 -3.11"], "next_state_found": {"method": "HSE06", "higher_by_eV": {"HSE06": 0.15}, "net_spin_μB": 0, "structure": "One C lies 0.94 Å from a 3-fold site of O, with 1 O at 1.27 Å and 2 Ga at 1.99 to 2.07 Å. One F lies on a 3-fold site of O, with 3 Ga at 1.92 to 2.27 Å. One O lies between the sites, with 1 C at 1.27 Å and 2 Ga at 1.99 to 2.46 Å. A 3-fold site of O is empty, 2.21 Å from the C, 5.29 Å from the F and 1.03 Å from the O."}}, {"method": "HSE06", "charge": 2, "stable_for_fermi_levels_eV": null, "net_spin_μB": 1, "structure": "One C lies 0.89 Å from a 3-fold site of O, with 1 O at 1.39 Å and 2 Ga at 1.93 to 2.00 Å. One F lies 0.32 Å from a 3-fold site of O, with 3 Ga at 1.90 to 2.39 Å. Those two atoms are 2.71 Å apart. Of the host's other atoms, these have drawn apart: Ga–O from 1.94 to 3.07 Å. Its largest moments, in μB, are 0.65 on C and 0.14 on O.", "energy_eV": {"HSE06": 74.502}, "of_which_Kumagai_Oba_correction_eV": 0.566}, {"method": "HSE06", "charge": 1, "stable_for_fermi_levels_eV": [2.06, 3.14], "net_spin_μB": 0, "structure": "One C lies 0.60 Å from a 3-fold site of O, with 1 O at 1.57 Å and 3 Ga at 1.94 to 1.95 Å. One F lies on a 3-fold site of O, with 3 Ga at 1.91 to 2.28 Å. Those two atoms are 3.21 Å apart.", "energy_eV": {"HSE06": 76.165}, "of_which_Kumagai_Oba_correction_eV": 0.15, "nearest_atoms": ["C -1.16 0.79 0.78", "F 1.16 -0.79 -0.78", "O -1.50 0.79 2.31", "Ga 0.61 -0.74 -2.60", "Ga -2.07 -0.72 -0.04", "Ga -2.08 2.31 -0.03", "Ga 0.78 0.96 0.63", "Ga 0.76 -2.38 0.63"], "next_state_found": {"method": "HSE06", "higher_by_eV": {"HSE06": 0.15}, "net_spin_μB": 0, "structure": "One F lies 0.30 Å from a 4-fold site of O, with 3 Ga at 1.90 to 2.27 Å. One C lies 0.63 Å from a 3-fold site of O, with 1 O at 1.57 Å and 3 Ga at 1.95 to 1.97 Å. Those two atoms are 2.75 Å apart."}}, {"method": "HSE06", "charge": 0, "stable_for_fermi_levels_eV": null, "net_spin_μB": 1, "structure": "One C lies on a 3-fold site of O, with 3 Ga at 1.87 to 1.89 Å. One F lies on a 3-fold site of O, with 3 Ga at 1.89 to 2.41 Å. Those two atoms are 2.99 Å apart. Its largest moments, in μB, are 0.80 on C.", "energy_eV": {"HSE06": 79.376}, "of_which_Kumagai_Oba_correction_eV": 0}, {"method": "HSE06", "charge": -1, "stable_for_fermi_levels_eV": [3.14, 4.18], "net_spin_μB": 0, "structure": "One C lies on a 4-fold site of O, with 4 Ga at 1.90 to 1.94 Å. One F lies 0.36 Å from a 3-fold site of O, with 3 Ga at 1.83 to 2.38 Å. Those two atoms are 2.83 Å apart.", "energy_eV": {"HSE06": 82.438}, "of_which_Kumagai_Oba_correction_eV": 0.154, "nearest_atoms": ["C 0.31 0.00 -1.38", "F -0.31 0.00 1.38", "Ga 0.39 0.01 3.07", "Ga 1.66 0.01 -2.72", "Ga 0.26 1.60 -0.29", "Ga 0.26 -1.59 -0.28", "Ga -1.43 0.01 -2.25"]}], "search": {"charges_tried": [-3, -2, -1, 0, 1, 2, 3, 4, 5, 6, 7], "r2SCAN_relaxations_in_the_small_cell": 744, "r2SCAN_relaxations_in_the_main_cell": 82, "HSE06_relaxations": 42}, "host_crystal": {"lattice": "relaxed in r²SCAN", "primitive_cell_Å": ["0.0000 3.0389 0.0000", "-1.3883 0.0000 5.6397", "6.1273 -1.5195 0.0024"], "atoms_Å": ["Ga 0.7000 0.0000 1.6630", "Ga 4.0390 1.5195 3.9792", "Ga 3.9246 0.0000 1.0480", "Ga 0.8144 1.5195 4.5941", "O 1.1667 0.0000 3.4363", "O 3.5723 1.5195 2.2059", "O 2.0360 0.0000 0.3591", "O 2.7030 1.5195 5.2830", "O 5.0319 0.0000 4.2674", "O -0.2929 1.5195 1.3748"], "static_permittivity_in_r2SCAN_xx_yy_zz": [10.2, 10.4, 12.2], "supercells": {"small": {"atoms": 80, "nearest_image_Å": 9.5}, "main": {"atoms": 170, "nearest_image_Å": 12.6, "matrix": [[-2, -2, -1], [-4, 1, 0], [1, -1, -2]], "k_point": [0.23, -0.188, -0.083]}, "large": {"atoms": 340, "nearest_image_Å": 16.3}}}, "notes_on_the_results": {"notes_with_values_in_HSE06_unless_they_name_another_method": ["C_O–F_O(+6) has a charge correction of 4.7 eV, so its energy is less sure.", "C_O–F_O(+6) fits a point charge poorly, so its correction may be off by 0.5 eV, by a rough estimate.", "C_O–F_O(+5) has a charge correction of 3.4 eV, so its energy is less sure.", "C_O–F_O(+5) fits a point charge poorly, so its correction may be off by 0.2 eV, by a rough estimate.", "C_O–F_O(+3) has more of the host's atoms off their sites than at -1, so its further carriers may be held by the rearranged host as much as by the defect.", "C_O–F_O(+7) has a state in which atoms of the host have joined or left their sites, which isn't counted, whether the host or a guest holds the further holes. It would lie under the less positive charges for a Fermi level below 1.51 eV.", "C_O(+5) has a charge correction of 3.4 eV, so its energy is less sure.", "C_O(+5) fits a point charge poorly, so its correction may be off by 0.2 eV, by a rough estimate.", "C_O(+2) has more of the host's atoms off their sites than at -2, so its further carriers may be held by the rearranged host as much as by the defect.", "C_O(+6) has a state in which atoms of the host have joined or left their sites, which isn't counted, whether the host or a guest holds the further holes. It would lie under the less positive charges for a Fermi level below 1.61 eV.", "In HSE06 the host traps a hole by itself, 0.24 eV from the band's edge, so a further one that a defect holds no more than 0.05 eV deeper isn't counted."]}, "run_times": ["search of many r²SCAN relaxations, four at a time, in the small cell, 15 runs (80 atoms): 967 to 2,557 s each on 16 vCPUs (AMD EPYC, Intel Xeon).", "r²SCAN relaxation, in the main cell, 86 runs: 52 to 382 s each on 8 vCPUs (AMD EPYC, Intel Xeon).", "HSE06 band edges, in the primitive cell (10 atoms): 16 s on 32 vCPUs (AMD EPYC).", "r²SCAN band edges, in the primitive cell, 2 runs (10 atoms): 4 to 44 s each on 32 vCPUs (AMD EPYC).", "HSE06 relaxation, in the main cell, 43 runs: 7 to 23 s each on one H100.", "r²SCAN relaxation, in the large cell: 58 s on 32 vCPUs (AMD EPYC).", "r²SCAN relaxation, in the large cell, 5 runs: 6 to 10 s each on one H100.", "PBE0 relaxation, in the main cell, 6 runs: 6 to 9 s each on one H100.", "PBE0 band edges, in the primitive cell (10 atoms): 13 s on 32 vCPUs (AMD EPYC)."]}